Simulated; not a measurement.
{"formula": "MnGeO3", "space_group": "Pbca", "property": "sound speeds, the Debye temperature, and rough estimates of the thermal conductivity", "method": {"name": "Christoffel's equation for sound, starting from the crystal as relaxed in PBE", "program": "dft", "run_in": "PBE", "by_quantity": ["Debye temperature, longitudinal speed of sound, transverse speed of sound: PBE, from the elastic constants"], "in_general": "The elastic constants, from strained cells in the ground state's own method, give the speeds and the Debye temperature. Cahill's model gives the conductivity of a glass, and Slack's formula a rough one for the crystal, with no scattering calculated and the anharmonicity guessed from Poisson's ratio. In our test on 51 measured crystals, with r²SCAN's elastic constants, Slack's was typically off by a factor of 2.6, either way. The ground state's own program gives the stresses. Our own scripts fit the elastic constants to them, and apply the published formulas."}, "caution": "Some of these results are doubtful; see the notes after them.", "values": {"longitudinal_sound_speed_of_a_polycrystal_in_km/s": 5.06, "shear_sound_speed_of_a_polycrystal_in_km/s": 2.75, "Debye_mean_of_the_sound_speeds_in_km/s": 3.06, "highest_sound_speed_in_any_direction_in_km/s": 5.44, "lowest_sound_speed_in_any_direction_in_km/s": 2.5, "acoustic_impedance_of_a_polycrystal_in_MRayl": 23.2, "Debye_temperature_from_the_elastic_constants_in_K": 390, "least_lattice_thermal_conductivity_at_300_K_by_Cahill's_model_in_W/(m_K)": 0.96, "lattice_thermal_conductivity_at_300_K_by_Slack's_formula_in_W/(m_K)": 0.9}, "structure": {"cell": {"a": 5.533, "b": 19.491, "c": 9.422}, "sites": [["Mn", "8c", 0.1284, 0.1233, 0.1479], ["Mn", "8c", 0.1391, 0.1228, 0.5058], ["Ge", "8c", 0.056, 0.7284, 0.659], ["Ge", "8c", 0.2036, 0.0278, 0.8353], ["O", "8c", 0.0418, 0.6809, 0.1631], ["O", "8c", 0.0602, 0.6883, 0.4922], ["O", "8c", 0.1101, 0.5547, 0.6854], ["O", "8c", 0.1801, 0.5699, 0.9843], ["O", "8c", 0.1581, 0.193, 0.7188], ["O", "8c", 0.2018, 0.5635, 0.3371]], "relaxed_in": "PBE", "starting_structure": "a calculated one from the Materials Project"}, "notes_on_the_results": {"notes": ["Sound, from the elastic constants by the DFT code's PBE: in a polycrystal 5.06 km/s lengthwise and 2.75 in shear, from a bulk modulus of 71.4 GPa, a shear modulus of 34.7 GPa and a density of 4.59 g/cm³. Its acoustic impedance is 23.2 MRayl.", "The three waves' speeds in km/s are 5.26, 2.80 and 2.73 along a; 5.44, 2.80 and 2.73 along b; 4.50, 2.80 and 2.80 along c. Over all directions they range from 2.50 to 5.44.", "Debye temperature: 390 K, from a mean speed of 3.06 km/s, which is over the single crystal's directions and weights the slowest waves most.", "Cahill's model gives 0.96 W/(m K) at 300 K for the conductivity that its lattice would have as a glass, which is roughly the least that it could have.", "Slack's formula gives 0.93 W/(m K) at 300 K, for 80 atoms in the primitive cell and a Grüneisen parameter of 1.72, which is only guessed from Poisson's ratio, 0.29. No scattering of phonons was calculated. That is under the value for a glass, so one of the two estimates has failed here."]}, "run_times": {"this_calculation": ["PBE relaxation in a fixed cell for the elastic constants, 6 runs (80 atoms, 120 k-points, spin-polarised): from 33 min (8 steps) to 52 min (7 steps) on 32 vCPUs, summing to 3.7 h.", "PBE relaxation in a fixed cell for the elastic constants (80 atoms, 120 k-points, spin-polarised, 3 steps): 28 min on 16 vCPUs (Intel Xeon).", "PBE single point for the elastic constants (80 atoms, 120 k-points, spin-polarised): 24 min on 16 vCPUs (Intel Xeon).", "Together these used 133 vCPU-hours."]}}